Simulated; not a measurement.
{"formula": "Ca2MnO4", "space_group": "Cmce", "property": "electronic permittivity and Born charges", "method": {"name": "HSE06 perturbation theory, with the ions held, on the structure from r²SCAN+U (U = 1.7 eV on Mn), in its magnetic order", "program": "dft", "known_error": "In our tests of HSE06 on 15 magnetic insulators, beside four in which it gave no value or didn't finish, the electronic permittivity was typically 6% from the measured one, and no crystal's mean error was much over 10%, except in two compounds of Eu, whose values were 20 and 51% too high."}, "notes": ["The indices and the reflectance, at normal incidence, hold well below the gap and above the vibrations, and the polarisability is by Clausius and Mossotti's relation. A single permittivity is a mean over directions, and the single index and the reflectance follow from the mean electronic permittivity. The principal indices are listed lowest first, and the birefringence is their spread.", "Tensors have x along a and y in the plane of a and b, and a Born tensor is that of the atom at its site's listed position, with a row for each direction of the field. An element's sites are numbered in the structure's order.", "The structure's stability wasn't tested in HSE06.", "The remaining notes are on the crystal's structure and ground state.", "In our tests on oxides, the gap in r²SCAN with a U missed measured ones by 0.5 eV on average, and was about as often too wide as too narrow.", "r²SCAN+U can choose the wrong magnetic order, or give one to a crystal that really has none."], "structure": {"cell": {"a": 12.068, "b": 5.169, "c": 5.169}, "sites": [["Ca", "8d", 0.3514, 0, 0], ["Mn", "4a", 0, 0, 0], ["O", "8d", 0.161, 0, 0], ["O", "8f", 0, 0.2053, 0.2947]], "relaxed_in": "r²SCAN+U (U = 1.7 eV on Mn)", "starting_structure": "a calculated one from the Open Quantum Materials Database"}, "values": {"electronic_permittivity": 4.95, "refractive_index": 2.23, "principal_refractive_indices": [2.187, 2.244, 2.244], "birefringence": 0.057, "reflectance_below_the_gap": 0.144, "electronic_polarisability_Å3_per_formula_unit": 10.9, "electronic_permittivity_tensor": [[4.78, 0, 0], [0, 5.04, 0], [0, 0, 5.04]], "born_charges_e": [{"site": "Ca", "mean": 2.47, "tensor": [[2.76, 0, 0], [0, 2.32, 0.11], [0, 0.12, 2.32]]}, {"site": "Mn", "mean": 5.39, "tensor": [[3.96, 0, 0], [0, 6.11, 0.71], [0, -0.7, 6.11]]}, {"site": "O1", "mean": -2.37, "tensor": [[-3.55, 0, 0], [0, -1.79, -0.04], [0, 0.04, -1.79]]}, {"site": "O2", "mean": -2.79, "tensor": [[-1.2, 0, 0], [0, -3.59, -1.89], [0, -1.89, -3.59]]}]}, "ground_state": {"method": "r²SCAN+U", "program": "dft", "energy_above_hull_meV_per_atom": 0, "magnetic_order": "antiferromagnetic"}, "run_times": {"this_property": ["HSE06 single point (14 atoms, 36 k-points, spin-polarised): 13 s on 16 vCPUs (AMD EPYC).", "HSE06 DFPT permittivity and Born charges with their ground state (14 atoms, 36 k-points, further k-points of its own for the field's response, spin-polarised): 9.4 min on 16 vCPUs (AMD EPYC).", "Together these used 2.6 vCPU-hours."]}}